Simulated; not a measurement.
{"formula": "Ni3Pt2", "space_group": "I4/mmm", "property": "Bader charges", "method": {"name": "r²SCAN, with Bader's analysis of the density", "program": "our DFT code", "known_error": "In our tests on over 100 crystals, our DFT code's and VASP's mean charges of an element differed by 0.01 e in the median, and by about 0.3 e at most, in perchlorates, where our DFT code's match a calculation with all the electrons."}, "notes": ["Sites are numbered by element in the order of the structure's list, and are given only where an element's atoms differ by 0.05 e or more.", "A Bader charge is not an oxidation state: in a salt it's usually smaller, and in an alloy it also counts how the atoms share the space.", "Our own script averages the atoms' charges, and gives any maximum of the density on a bond between two like atoms of a non-metal or metalloid to those atoms.", "Electrons between the atoms, as in an electride, count as an atom's unless the density has a maximum there.", "The values leave out spin–orbit coupling.", "The remaining notes are on the crystal's structure and ground state.", "r²SCAN can give a metal moments that are too large, or that the real one lacks, and can choose the wrong order."], "caution": "The crystal's structure or ground state is in some doubt; see the notes after the results.", "values": {"mean_charges_e": {"Ni": 0.15, "Pt": -0.23}, "charges_of_unlike_sites_e": {"Ni1": -0.01, "Ni2": 0.24}, "mean_basin_volumes_Å3": {"Ni": 10.6, "Pt": 15.6}}, "structure": {"cell": {"a": 2.685, "c": 17.494}, "sites": [["Ni", "2a", 0, 0, 0], ["Ni", "4e", 0, 0, 0.4118], ["Pt", "4e", 0, 0, 0.1896]], "relaxed_in": "r²SCAN", "starting_structure": "a calculated one from the Alexandria database"}, "ground_state": {"method": "r²SCAN", "program": "our DFT code", "energy_above_hull_meV_per_atom": 92, "magnetic_order": "ferromagnetic"}, "notes_on_the_results": {"notes": ["The remaining notes are on the crystal's structure and ground state.", "Another structure of this formula, one from Alexandria in space group P-1, lies 53 meV per atom below the crystal."]}, "run_times": {"this_property": ["Our DFT code, r²SCAN single point with Bader charges (5 atoms, 1,600 k-points, spin-polarised): 61 s on 4 vCPUs (AMD EPYC)."]}}